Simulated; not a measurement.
{"formula": "Zn3GeF8", "space_group": "Cm", "property": "surface energy and band edges", "of": {"face": "(0 1 0)", "termination": "Zn3GeF8, with Zn3GeF8 at 2.02 Å beneath it as cut"}, "method": {"name": "r²SCAN on a slab, with HSE06 for the band edges that are marked so", "program": "dft", "known_error": "In our tests on ten faces, ionisation energies were on average 0.4 eV off in HSE06 and 0.8 in r²SCAN, and up to 1.1 and 1.7 too low (MgO), and seven faces' affinities 0.3 and 0.4 eV off on average, and up to 0.9 and 1.2; the surface energy is untested."}, "notes": ["The cut parts groups that share a corner in the crystal, and leaves the bridging F on only one of them. Such a face may bond again in a way that wasn't found, and lie much lower.", "The band edges are the crystal's own, and leave out the face's states in the gap.", "The cut breaks 6.6 Zn–F (2.05 to 2.11 Å) and 2.2 Ge–F (2.11 Å) bonds per nm², for the two new faces together.", "The slab is bare and stoichiometric. A learned potential (PET-OMat) chose its cut and starting positions, from which r²SCAN relaxed it, with its middle held. A reconstruction may have been missed.", "The remaining notes are on the crystal's structure and ground state.", "The gap of a halide in r²SCAN is typically 25 to 35% too narrow, by our tests."], "structure": {"cell": {"a": 11.859, "b": 4.043, "c": 8.553, "beta": 116.78}, "sites": [["Zn", "2a", 0, 0, 0], ["Zn", "2a", 0.0907, 0, 0.4676], ["Zn", "2a", 0.2743, 0, 0.9261], ["Ge", "2a", 0.3608, 0, 0.4214], ["F", "2a", 0.0947, 0, 0.87], ["F", "2a", 0.1039, 0, 0.2546], ["F", "2a", 0.2372, 0, 0.6773], ["F", "2a", 0.3198, 0, 0.1887], ["F", "2a", 0.4666, 0, 0.9897], ["F", "2a", 0.5437, 0, 0.4758], ["F", "2a", 0.8172, 0, 0.9472], ["F", "2a", 0.9073, 0, 0.4063]], "relaxed_in": "r²SCAN", "starting_structure": "a calculated one from the Alexandria database", "slab": {"atoms": 108, "thickness_A": 18.2, "surface_cell": {"a": 8.55, "b": 11.06, "gamma": 73.1}}}, "values": {"surface_energy_J_per_m2": 0.22, "ionisation_energy_eV": 7.34, "electron_affinity_eV": 2.81, "ionisation_energy_hse06_eV": 7.88, "electron_affinity_hse06_eV": 2.36, "gap_at_face_eV": 4.36, "filled_surface_states_above_valence_top_eV": 0.18, "tensile_surface_stress_averaged_over_directions_N_per_m": 0.3, "outer_atoms_move_out_from_slab_middle_A": {"Zn": {"least": -0.32, "greatest": -0.05}, "Ge": 0.28, "F": {"least": -0.27, "greatest": 0.43}}}, "ground_state": {"method": "r²SCAN", "program": "dft", "energy_above_hull_meV_per_atom": 109, "magnetic_order": "none"}, "run_times": {"this_property": ["The learned potential PET-OMat, first guess at the structure, which DFT may not use (12 atoms): 10 s on 4 vCPUs (AMD EPYC).", "The learned potential PET-OMat, screening and relaxations of candidate slabs, 5 runs (at most 128 atoms): from 78 s (1 face) to 6.0 min (13 faces) on 16 vCPUs (AMD EPYC), summing to 17 min.", "r²SCAN relaxation in a fixed cell, 2 runs (4 k-points, cell with vacuum): 31 s (72 atoms, 6 steps) and 50 s (108 atoms, 9 steps) on 16 vCPUs.", "r²SCAN single point, 16 runs: from 15 s (72 atoms, 4 k-points, cell with vacuum) to 7.0 min (72 atoms, 54 k-points, cell with vacuum) on 16 vCPUs, summing to 29 min.", "r²SCAN single point, 6 runs: from 17 s (12 atoms, 72 k-points) to 62 s (24 atoms, 54 k-points) on 4 vCPUs (Intel Xeon), summing to 3.0 min.", "r²SCAN single point with band energies (108 atoms, 6 k-points, bands at 17 k-points, cell with vacuum): 2.2 min on 16 vCPUs (Intel Xeon).", "r²SCAN single point with band energies, 2 runs (12 atoms, bands at 1 k-point): 10 s (45 k-points) and 12 s (30 k-points) on 4 vCPUs (Intel Xeon).", "HSE06 single point with band energies (12 atoms, 30 k-points, bands at 5 k-points): 10 s on 16 vCPUs (AMD EPYC).", "HSE06 single point (72 atoms, 4 k-points, cell with vacuum): 4.3 min on 16 vCPUs (Intel Xeon).", "Together these used 15 vCPU-hours.", "These runs were for 7 cuts of its faces together."]}}